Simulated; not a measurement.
{"series": "Ions by the loss of MeCp from Zr(MeCp)X, in the gas", "what_changes": "the ligand X", "about": "These values are gathered from the members' own records, and the series may have further members that aren't given here. A pair of members is compared in the methods that have both. The methods disagree on it if two put it in opposite orders, each by more than any stated margin, and it's otherwise too close to tell if one is within that margin. Signs are counted likewise. A percentage is null where the mean size is within the margin. Agreement between methods doesn't show that they're right.", "quantities": [{"quantity": "the threshold at 0 K of dissociative attachment, with the electron on what is lost, in eV", "methods_and_checks": ["A threshold is the least energy that an electron has to bring for the parts at rest, with no barrier or resonance calculated, and a negative one means that the step gives out energy. Single points in PySCF, in a triple-zeta basis with diffuse functions (quadruple zeta for CCSD(T)), on ωB97X-D3(BJ) structures, with a shared spin–orbit shift and, unless the value is vertical, zero-point energy. A member may never have been made. Each ion has the lowest form that any start reached. Other isomers weren't searched for, and may lie lower. Thresholds of attachment aren't checked against measurements."], "members": [{"member": "e⁻ + Zr(MeCp)2 → Zr(MeCp) + MeCp⁻ (X = MeCp, methylcyclopentadienyl)", "note": "The methods disagree on the spin of Zr(MeCp): the doublet is lower in B2GP-PLYP-D3(BJ), by up to 0.07 eV. The relaxed Zr(MeCp) is taken as the quartet in every method. In B2GP-PLYP-D3(BJ), Zr(MeCp) slid away from the electronic state that it started in.", "ωB97M-V": 3.28, "PBE0-D3(BJ)": 3.11, "r²SCAN-D4": 3.0, "B2GP-PLYP-D3(BJ)": 3.52}, {"member": "e⁻ + Zr(MeCp)Me → ZrMe + MeCp⁻ (X = Me)", "note": "The methods disagree on the spin of ZrMe: the quartet is lower in PBE0-D3(BJ) and r²SCAN-D4, by up to 0.15 eV. The relaxed ZrMe is taken as the doublet in every method. In the reference determinant of CCSD(T), ZrMe is a mixture of spins (⟨S²⟩ is 1.03, against 0.75 for a pure doublet), which makes CCSD(T) and B2GP-PLYP-D3(BJ) less sure.", "ωB97M-V": 2.83, "PBE0-D3(BJ)": 3.01, "r²SCAN-D4": 2.9, "B2GP-PLYP-D3(BJ)": 3.05, "CCSD(T)": 2.92}, {"member": "e⁻ + Zr(MeCp)(OMe) → Zr(OMe) + MeCp⁻ (X = OMe, methoxo)", "note": "In the reference determinant of B2GP-PLYP-D3(BJ), Zr(OMe) is a mixture of spins (⟨S²⟩ is 0.95, against 0.75 for a pure doublet), which makes B2GP-PLYP-D3(BJ) less sure.", "ωB97M-V": 2.74, "PBE0-D3(BJ)": 3.04, "r²SCAN-D4": 2.97, "B2GP-PLYP-D3(BJ)": 2.94, "CCSD(T)": 2.76}], "agreement": {"margin": 0.05, "all methods": {"on_each_member's_sign": {"agree": 3, "disagree": 0}, "on_each_pair's_order": {"agree": 1, "disagree": 1, "too_close_to_tell": 1}}, "PBE0-D3(BJ) against ωB97M-V": {"on_each_member's_sign": {"agree": 3, "disagree": 0}, "on_each_pair's_order": {"agree": 2, "disagree": 0, "too_close_to_tell": 1}, "mean_difference": 0.103, "mean_absolute_difference_as_percent_of_the_mean_size": 7.3, "mean_absolute_difference_in_changes_between_members_as_percent_of_their_mean_size": 87.0}, "r²SCAN-D4 against ωB97M-V": {"on_each_member's_sign": {"agree": 3, "disagree": 0}, "on_each_pair's_order": {"agree": 1, "disagree": 1, "too_close_to_tell": 1}, "mean_difference": 0.00667, "mean_absolute_difference_as_percent_of_the_mean_size": 6.6, "mean_absolute_difference_in_changes_between_members_as_percent_of_their_mean_size": 94.4}, "B2GP-PLYP-D3(BJ) against ωB97M-V": {"on_each_member's_sign": {"agree": 3, "disagree": 0}, "on_each_pair's_order": {"agree": 3, "disagree": 0}, "mean_difference": 0.22, "mean_absolute_difference_as_percent_of_the_mean_size": 7.5, "mean_absolute_difference_in_changes_between_members_as_percent_of_their_mean_size": 7.4}, "CCSD(T) against ωB97M-V": {"on_each_member's_sign": {"agree": 2, "disagree": 0}, "on_each_pair's_order": {"agree": 1, "disagree": 0}, "mean_difference": 0.055, "mean_absolute_difference_as_percent_of_the_mean_size": 2.0, "mean_absolute_difference_in_changes_between_members_as_percent_of_their_mean_size": 77.8}}}, {"quantity": "the threshold at 0 K of dissociative ionisation, in eV", "methods_and_checks": ["A threshold is the least energy that an electron has to bring for the parts at rest, with no barrier or resonance calculated, and a negative one means that the step gives out energy. Single points in PySCF, in a triple-zeta basis with diffuse functions (quadruple zeta for CCSD(T)), on ωB97X-D3(BJ) structures, with a shared spin–orbit shift and, unless the value is vertical, zero-point energy. A member may never have been made. Each ion has the lowest form that any start reached. Other isomers weren't searched for, and may lie lower. The check that follows covers only the members that are marked as within it. On 16 measured thresholds of dissociative ionisation (of halomethanes, three hydrides and three carbonyls), ωB97M-V is off by a mean of 0.25 eV (2.1%), which passes the limit of 3% that was set beforehand, as do its trends."], "members": [{"member": "e⁻ + Zr(MeCp)2 → Zr(MeCp)⁺ + MeCp + 2 e⁻ (X = MeCp, methylcyclopentadienyl)", "ωB97M-V": 10.12, "PBE0-D3(BJ)": 10.01, "r²SCAN-D4": 9.87, "B2GP-PLYP-D3(BJ)": 10.28}, {"member": "e⁻ + Zr(MeCp)Me → ZrMe⁺ + MeCp + 2 e⁻ (X = Me)", "ωB97M-V": 10.63, "PBE0-D3(BJ)": 10.64, "r²SCAN-D4": 10.54, "B2GP-PLYP-D3(BJ)": 10.79, "CCSD(T)": 10.86}, {"member": "e⁻ + Zr(MeCp)(OMe) → Zr(OMe)⁺ + MeCp + 2 e⁻ (X = OMe, methoxo)", "ωB97M-V": 10.35, "PBE0-D3(BJ)": 10.36, "r²SCAN-D4": 10.23, "B2GP-PLYP-D3(BJ)": 10.5, "CCSD(T)": 10.55}], "agreement": {"margin": 0.05, "all methods": {"on_each_member's_sign": {"agree": 3, "disagree": 0}, "on_each_pair's_order": {"agree": 3, "disagree": 0}}, "PBE0-D3(BJ) against ωB97M-V": {"on_each_member's_sign": {"agree": 3, "disagree": 0}, "on_each_pair's_order": {"agree": 3, "disagree": 0}, "mean_difference": -0.03, "mean_absolute_difference_as_percent_of_the_mean_size": 0.4, "mean_absolute_difference_in_changes_between_members_as_percent_of_their_mean_size": 23.5}, "r²SCAN-D4 against ωB97M-V": {"on_each_member's_sign": {"agree": 3, "disagree": 0}, "on_each_pair's_order": {"agree": 3, "disagree": 0}, "mean_difference": -0.153, "mean_absolute_difference_as_percent_of_the_mean_size": 1.5, "mean_absolute_difference_in_changes_between_members_as_percent_of_their_mean_size": 31.4}, "B2GP-PLYP-D3(BJ) against ωB97M-V": {"on_each_member's_sign": {"agree": 3, "disagree": 0}, "on_each_pair's_order": {"agree": 3, "disagree": 0}, "mean_difference": 0.157, "mean_absolute_difference_as_percent_of_the_mean_size": 1.5, "mean_absolute_difference_in_changes_between_members_as_percent_of_their_mean_size": 2.0}, "CCSD(T) against ωB97M-V": {"on_each_member's_sign": {"agree": 2, "disagree": 0}, "on_each_pair's_order": {"agree": 1, "disagree": 0}, "mean_difference": 0.215, "mean_absolute_difference_as_percent_of_the_mean_size": 2.0, "mean_absolute_difference_in_changes_between_members_as_percent_of_their_mean_size": 10.7}}}, {"quantity": "the threshold at 0 K of dissociative attachment, with the electron on what remains, in eV", "methods_and_checks": ["A threshold is the least energy that an electron has to bring for the parts at rest, with no barrier or resonance calculated, and a negative one means that the step gives out energy. Single points in PySCF, in a triple-zeta basis with diffuse functions (quadruple zeta for CCSD(T)), on ωB97X-D3(BJ) structures, with a shared spin–orbit shift and, unless the value is vertical, zero-point energy. A member may never have been made. Each ion has the lowest form that any start reached. Other isomers weren't searched for, and may lie lower. Thresholds of attachment aren't checked against measurements."], "members": [{"member": "e⁻ + Zr(MeCp)2 → Zr(MeCp)⁻ + MeCp (X = MeCp, methylcyclopentadienyl)", "note": "In ωB97M-V, Zr(MeCp)⁻ is a mixture of spins (⟨S²⟩ is 2.19, against 2.00 for a pure triplet), and no energy is corrected for that.", "ωB97M-V": 4.23, "PBE0-D3(BJ)": 4.04, "r²SCAN-D4": 3.86, "B2GP-PLYP-D3(BJ)": 4.39}, {"member": "e⁻ + Zr(MeCp)Me → ZrMe⁻ + MeCp (X = Me)", "note": "In the reference determinant of B2GP-PLYP-D3(BJ), ZrMe⁻ is a mixture of spins (⟨S²⟩ is 2.21, against 2.00 for a pure triplet), which makes B2GP-PLYP-D3(BJ) less sure.", "ωB97M-V": 3.81, "PBE0-D3(BJ)": 3.86, "r²SCAN-D4": 3.71, "B2GP-PLYP-D3(BJ)": 4.1, "CCSD(T)": 3.89}, {"member": "e⁻ + Zr(MeCp)(OMe) → Zr(OMe)⁻ + MeCp (X = OMe, methoxo)", "note": "In the reference determinant of B2GP-PLYP-D3(BJ), Zr(OMe)⁻ is a mixture of spins (⟨S²⟩ is 2.29, against 2.00 for a pure triplet), which makes B2GP-PLYP-D3(BJ) less sure.", "ωB97M-V": 4.0, "PBE0-D3(BJ)": 4.05, "r²SCAN-D4": 3.96, "B2GP-PLYP-D3(BJ)": 4.37, "CCSD(T)": 4.09}], "agreement": {"margin": 0.05, "all methods": {"on_each_member's_sign": {"agree": 3, "disagree": 0}, "on_each_pair's_order": {"agree": 2, "disagree": 1}}, "PBE0-D3(BJ) against ωB97M-V": {"on_each_member's_sign": {"agree": 3, "disagree": 0}, "on_each_pair's_order": {"agree": 2, "disagree": 0, "too_close_to_tell": 1}, "mean_difference": -0.03, "mean_absolute_difference_as_percent_of_the_mean_size": 2.4, "mean_absolute_difference_in_changes_between_members_as_percent_of_their_mean_size": 57.1}, "r²SCAN-D4 against ωB97M-V": {"on_each_member's_sign": {"agree": 3, "disagree": 0}, "on_each_pair's_order": {"agree": 2, "disagree": 1}, "mean_difference": -0.17, "mean_absolute_difference_as_percent_of_the_mean_size": 4.2, "mean_absolute_difference_in_changes_between_members_as_percent_of_their_mean_size": 78.6}, "B2GP-PLYP-D3(BJ) against ωB97M-V": {"on_each_member's_sign": {"agree": 3, "disagree": 0}, "on_each_pair's_order": {"agree": 2, "disagree": 0, "too_close_to_tell": 1}, "mean_difference": 0.273, "mean_absolute_difference_as_percent_of_the_mean_size": 6.8, "mean_absolute_difference_in_changes_between_members_as_percent_of_their_mean_size": 50.0}, "CCSD(T) against ωB97M-V": {"on_each_member's_sign": {"agree": 2, "disagree": 0}, "on_each_pair's_order": {"agree": 1, "disagree": 0}, "mean_difference": 0.085, "mean_absolute_difference_as_percent_of_the_mean_size": 2.2, "mean_absolute_difference_in_changes_between_members_as_percent_of_their_mean_size": 5.3}}}]}